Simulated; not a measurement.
{"formula": "Ti2TaO6", "space_group": "P4_2nm", "property": "Bader charges", "method": {"name": "r²SCAN+U (U = 1.4 eV on Ti), with Bader's analysis of the density", "program": "our DFT code", "known_error": "In our tests on over 100 crystals, our DFT code's and VASP's mean charges of an element differed by 0.01 e in the median, and by about 0.3 e at most, in perchlorates, where our DFT code's match a calculation with all the electrons."}, "notes": ["Sites are numbered by element in the order of the structure's list, and are given only where an element's atoms differ by 0.05 e or more.", "A Bader charge is not an oxidation state: in a salt it's usually smaller, and in an alloy it also counts how the atoms share the space.", "Our own script averages the atoms' charges, and gives any maximum of the density on a bond between two like atoms of a non-metal or metalloid to those atoms.", "The values leave out spin–orbit coupling.", "The remaining notes are on the crystal's structure and ground state.", "r²SCAN+U can choose the wrong magnetic order, or give one to a crystal that really has none.", "A U can give moments to a compound with one d electron that really has none, as it does the metal SrVO₃, and VO₂, whose ions really pair.", "With a U, an order of the d orbitals can distort a crystal far more than it really does."], "values": {"mean_charges_e": {"Ti": 2.27, "Ta": 3.05, "O": -1.27}, "charges_of_unlike_sites_e": {"Ti1": 2.42, "Ti2": 2.13}, "mean_basin_volumes_Å3": {"Ti": 7.5, "Ta": 8.9, "O": 12.6}}, "structure": {"cell": {"a": 4.681, "c": 9.096}, "sites": [["Ti", "2a", 0, 0, 0], ["Ti", "2a", 0, 0, 0.3291], ["Ta", "2a", 0, 0, 0.6608], ["O", "4c", 0.1939, 0.1939, 0.8297], ["O", "4c", 0.1995, 0.1995, 0.155], ["O", "4c", 0.2028, 0.2028, 0.503]], "relaxed_in": "r²SCAN+U (U = 1.4 eV on Ti)", "starting_structure": "a guess, made by putting other elements into another crystal's structure, and relaxing or resizing it with learned potentials"}, "ground_state": {"method": "r²SCAN+U", "program": "our DFT code", "energy_above_hull_meV_per_atom": 2, "magnetic_order": "antiferromagnetic", "kind_of_order_is_decided_in_this_method": false}, "notes_on_the_results": {"notes": ["The remaining notes are on the crystal's structure and ground state.", "The crystal's relaxation began in space group P4_2/mnm with 18 atoms in the primitive cell, and didn't keep that symmetry.", "Against the structure on which the magnetic orders were first compared, the lowest one's relaxation shifts atoms by up to 0.07 Å."]}, "run_times": {"this_property": ["Our DFT code, r²SCAN+U single point with Bader charges (18 atoms, 256 k-points, spin-polarised): 28 s on 16 vCPUs (AMD EPYC)."]}}